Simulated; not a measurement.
{"formula": "VCr3Ir4", "space_group": "I4/mmm", "property": "magnetic ordering temperature, exchange couplings and magnons", "method": {"name": "r²SCAN linear response, with a classical Monte Carlo", "program": "The DFT code and UppASD 6.0.2"}, "notes": ["The spins are turned slightly, with all the electrons free to relax, and the energy is mapped on E = −Σ J e·e over pairs of unit vectors, so a positive J favours parallel spins.", "The model leaves out anisotropy, which can hold a collinear order against a small gain.", "The Curie–Weiss temperature is much rougher than an ordering temperature, and can have the wrong sign where couplings compete.", "A coupling's neighbours are the number of such pairs that an atom of its first site has, on average.", "An element's sites are numbered as they come in the structure.", "The values leave out spin–orbit coupling.", "The remaining notes are on the crystal's structure and ground state.", "r²SCAN puts the magnetic metals Cr, Fe and Co too low in energy beside many of their compounds, so one that has been made can seem unstable, most of all where that element is among its competing phases.", "r²SCAN can give a metal moments that are too large, or that the real one lacks, and can choose the wrong order.", "r²SCAN's large moments on Cr made several metals' volumes over 5% too large in our tests."], "caution": "Some of these results are doubtful; see the notes after them.", "values": {"neel_temperature_K": null, "mean_field_temperature_K": null, "curie_weiss_temperature_K": -915, "model_keeps_the_order": false, "magnon_bandwidth_meV": null, "mean_spins_with_what_they_induce_μB": {"Cr1": 2.89, "Cr2": 2.51}, "chief_couplings": [{"pair": "Cr2–Cr2", "distance_Å": 2.74, "neighbours": 4, "spins": "opposed", "J_meV": -82.7}, {"pair": "Cr2–Cr2", "distance_Å": 3.88, "neighbours": 4, "spins": "parallel", "J_meV": 4.5}, {"pair": "Cr1–Cr2", "distance_Å": 3.64, "neighbours": 2, "spins": "parallel", "J_meV": -6.5}, {"pair": "Cr1–Cr2", "distance_Å": 4.56, "neighbours": 8, "spins": "opposed", "J_meV": -10.2}, {"pair": "Cr1–Cr2", "distance_Å": 5.32, "neighbours": 8, "spins": "parallel", "J_meV": 11.3}, {"pair": "Cr1–Cr2", "distance_Å": 7.13, "neighbours": 16, "spins": "opposed", "J_meV": 2.9}, {"pair": "Cr1–Cr1", "distance_Å": 3.88, "neighbours": 4, "spins": "parallel", "J_meV": -5.6}, {"pair": "Cr1–Cr1", "distance_Å": 5.49, "neighbours": 4, "spins": "parallel", "J_meV": -14.9}, {"pair": "Cr1–Cr1", "distance_Å": 7.76, "neighbours": 4, "spins": "parallel", "J_meV": -4.8}]}, "structure": {"cell": {"a": 3.879, "c": 14.556}, "sites": [["V", "2a", 0, 0, 0], ["Cr", "2b", 0, 0, 0.5], ["Cr", "4e", 0, 0, 0.25], ["Ir", "8g", 0, 0.5, 0.1215]], "relaxed_in": "r²SCAN", "starting_structure": "a calculated one from the Alexandria database"}, "ground_state": {"method": "r²SCAN", "program": "dft", "energy_above_hull_meV_per_atom": 15, "magnetic_order": "antiferromagnetic"}, "notes_on_the_results": {"notes": ["In this calculation it is a metal. The moment on V (0.11 μB) counts as induced, and not as a spin. Induced moments are by Hirshfeld's partitioning.", "All of one atom's couplings add up to: Cr1 −0.32, Cr2 +408 meV. In such a sum each counts as positive where it favours this order. The model fades them out between 12 and 24 Å, and each sum is of the faded ones, though the chief couplings are given whole. In the model, parallel spins lie 261 meV per spin above this order, with the structure held.", "Cooled in UppASD, the model ends in a spiral or canted state, 2.8 meV per spin below this order. That gain is 2.0% of the cooled state's energy. In that state the Cr1–Cr2 pairs at 5.32 Å that are parallel in this order have a mean cosine of +0.64, and the Cr1–Cr1 pairs at 5.49 Å that are parallel in this order have a mean cosine of −0.16.", "In a classical Monte Carlo (UppASD) the cooled state orders at 900 K, against 1450 K in mean field. Since that state isn't the collinear order that was calculated, neither of its temperatures is given as a value.", "The response is on a k-mesh of 400 points, with a smearing of 0.1 eV.", "A metal's distant couplings converge slowly. In our test on 142 metals of up to 16 atoms, by the force theorem, a k-mesh 1.5 times as fine, with the couplings faded out by 36 Å, changed the mean-field temperature by a median 1%. It changed those stiffnesses and magnon speeds that we would give as values by a median 3%, and one in ten by over 14%, and it reversed the order's stability against small turns in 9 of the metals."]}, "run_times": {"this_property": ["r²SCAN single point (16 atoms, 64 k-points, spin-polarised, light settings): 14 s on 4 vCPUs (Intel Xeon).", "r²SCAN single point with exchange couplings (16 atoms, 400 k-points, spin-polarised): 14 min on 16 vCPUs (Intel Xeon).", "UppASD, classical Heisenberg Monte Carlo temperature scan with the model's ground state (6 spins and 4,762 couplings per cell, supercells of some thousands of spins): 12 min on 4 vCPUs (Intel Xeon).", "Together these used 4.6 vCPU-hours."]}}